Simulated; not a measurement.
{"formula": "SrRhGa2", "space_group": "R-3m", "property": "plasma frequency and Fermi velocity", "method": {"name": "r²SCAN", "program": "The DFT code and BoltzTraP2 26.3.1", "known_error": "In our tests on 28 metals, its plasma frequencies missed the measured ones by 13% in the median and were mostly too high, most of all in the magnets Fe and FeSn, at 1.7 and 2.6 times the measured."}, "notes": ["BoltzTraP2 interpolated the bands from 264 irreducible k-points. The sums over the Fermi surface are at 300 K, without spin–orbit coupling. The plasma frequency is Drude's, unscreened. All electrons are taken to have one mean free path λ, which isn't calculated. Correlations that make electrons heavier are left out."], "caution": "The crystal's structure or ground state is in some doubt; see the notes after the results.", "values": {"plasma_frequency_eV": 4.96, "rms_fermi_velocity_1e5_m_per_s": 6.45, "resistivity_times_mean_free_path_1e-16_ohm_m2": 14.9, "lowest_plasma_frequency_eV": 1.7, "highest_plasma_frequency_eV": 5.96, "resistivity_times_mean_free_path_along_best_axis_1e-16_ohm_m2": 10.6, "resistivity_times_mean_free_path_along_worst_axis_1e-16_ohm_m2": 81.6}, "structure": {"cell": {"a": 4.273, "c": 16.661}, "sites": [["Sr", "3a", 0, 0, 0], ["Rh", "3b", 0, 0, 0.5], ["Ga", "6c", 0, 0, 0.2006]], "relaxed_in": "r²SCAN", "starting_structure": "a calculated one from the Alexandria database"}, "ground_state": {"method": "r²SCAN", "program": "dft", "energy_above_hull_meV_per_atom": 67, "magnetic_order": "none"}, "notes_on_the_results": {"notes": ["The plasma frequency is 5.96 eV in the ab plane and 1.70 along c, with a root mean square of 4.96. On their own k-mesh, these sums have 0.50 states per eV and atom at the Fermi level.", "The resistivity times λ is 10.6 × 10⁻¹⁶ Ω m² in the ab plane and 81.6 along c, with a harmonic mean of 14.9.", "The remaining notes are on the crystal's structure and ground state.", "Another structure of this formula, one built by analogy with a form of SrRhIn₂, in space group Cmcm, lies 11 meV per atom below the crystal."]}, "run_times": {"this_property": ["r²SCAN single point with band energies, 3 runs (4 atoms, 675 k-points): from 10 s (bands at 111 k-points) to 14 s (bands at 264 k-points) on 4 vCPUs, summing to 36 s.", "BoltzTraP2, band interpolation and Boltzmann transport, 2 runs (4 atoms, 3 bands): 5 s (111 irreducible k-points) and 5 s (264 irreducible k-points) on 4 vCPUs (AMD EPYC).", "Together these used 3.1 vCPU-minutes."]}}